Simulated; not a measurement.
{"formula": "CaGd2S2F4", "space_group": "I4/mmm", "property": "band gap", "method": {"name": "HSE06, without phonons or spin–orbit coupling", "program": "dft", "known_error": "In our tests on 150 semiconductors to which it gave 1 to 4 eV, HSE06 missed the measured gap by 0.3 eV on average, and was up to about 1 eV too narrow in ionic ones."}, "notes": ["Whether the gap is direct is judged in the zone of the magnetic cell, which is twice as large as the crystal's primitive cell and folds its bands.", "HSE06 with spin–orbit coupling isn't set up here for magnets.", "The remaining notes are on the crystal's structure and ground state.", "r²SCAN can choose the wrong magnetic order, or give one to a crystal that really has none."], "values": {"band_gap_eV": 2.63, "gap_type": "direct", "least_direct_gap_eV": 2.63, "band_gap_with_spin_orbit_eV": null}, "structure": {"cell": {"a": 3.839, "c": 19.141}, "sites": [["Ca", "2a", 0, 0, 0], ["Gd", "4e", 0, 0, 0.3471], ["S", "4e", 0, 0, 0.1975], ["F", "8g", 0, 0.5, 0.0703]], "relaxed_in": "r²SCAN", "starting_structure": "a calculated one, made by putting other elements into a structure from the Materials Project or the Crystallography Open Database and relaxing it with the learned potential PET-OMat"}, "ground_state": {"method": "r²SCAN", "program": "dft", "energy_above_hull_meV_per_atom": 0, "band_gap_eV": 2.07, "magnetic_order": "antiferromagnetic"}, "run_times": {"this_property": ["HSE06 single point with band energies (18 atoms, 36 k-points, bands at 3 k-points, spin-polarised): 53 s on 16 vCPUs (AMD EPYC)."]}}